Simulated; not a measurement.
{"formula": "BaTl2Sb", "space_group": "P4mm", "property": "relaxed structure and formation energy", "method": {"name": "r²SCAN+rVV10", "program": "dft"}, "notes": ["A learned potential took the relaxation's first steps, and DFT finished it. No distortion of lower symmetry was looked for, except any that an order of spins or orbitals brings, so the crystal may be unstable against one.", "The values with spin–orbit coupling rest on a further run, with no atom moved. All the others leave it out.", "The hull is built from a list of measured and predicted phases of these elements, in the same method. Most of those were relaxed by a learned potential and then loosely by DFT, which in a few left the potential's cell as it was.", "Without spin–orbit coupling, which lowers free atoms of Tl, Pb, Bi and Po, the cohesive energy is too high.", "The states at the Fermi level are averaged over about 0.1 eV.", "The formation energy is relative to bcc Ba, hcp Tl and rhombohedral Sb.", "Our list of phases has no other structure of this formula, so none was compared."], "structure": {"cell": {"a": 4.725, "c": 6.129}, "sites": [["Ba", "1a", 0, 0, 0], ["Tl", "2c", 0.5, 0, 0.4632], ["Sb", "1b", 0.5, 0.5, 0.8177]], "relaxed_in": "r²SCAN+rVV10", "before_relaxation": {"source": "a calculated one from the Alexandria database", "space_group": "P4mm", "cell": {"a": 4.829, "c": 6.148}, "sites": [["Ba", "1a", 0, 0, 0], ["Tl", "2c", 0.5, 0, 0.4705], ["Sb", "1b", 0.5, 0.5, 0.8295]]}}, "values": {"formation_energy_eV_per_atom": -0.619, "energy_above_hull_meV_per_atom": 0, "cohesive_energy_eV_per_atom": 3.05, "band_gap_eV": 0.0, "states_at_fermi_level_per_eV_per_atom": 0.25, "unenhanced_sommerfeld_coefficient_mJ_per_K2_per_mol_of_atoms": 0.6, "density_g_per_cm3": 8.11, "volume_Å3_per_atom": 34.21, "magnetic_order": "none", "formation_energy_with_spin_orbit_eV_per_atom": -0.621, "band_gap_with_spin_orbit_eV": 0.0, "states_at_fermi_level_with_spin_orbit_per_eV_per_atom": 0.35, "dimensions_of_bonding": 3, "is_polar": true, "nearest_neighbours_Å": {"Tl–Sb": 3.21, "Ba–Sb": 3.52}, "neighbours": {"Ba": "4 Sb at 3.52 Å and 8 Tl (4 at 3.69 and 4 at 4.05 Å) [distorted cuboctahedron]", "Tl": "2 Sb at 3.21 Å, 4 Tl at 3.34 Å and 4 Ba (2 at 3.69 and 2 at 4.05 Å)", "Sb": "4 Tl at 3.21 Å and 4 Ba at 3.52 Å"}, "lowest_mixture_of_other_formulas": [{"formula": "BaTlSb", "space_group": "P6_3mc", "share_of_atoms": 0.75, "formation_energy_eV_per_atom": -0.825, "structure_is_from": "OQMD"}, {"formula": "Tl", "share_of_atoms": 0.25}], "energy_above_that_mixture_meV_per_atom": 0}, "notes_on_the_results": {"notes": ["The relaxed crystal is itself among the listed phases, one from Alexandria.", "No moments survive from a start with parallel spins."], "on_the_method": {"known_error": "On compounds with a large volume per atom in our tests, it missed measured formation enthalpies by 0.06 eV per atom and volumes by 1.7% on average. Its competing phases and elements may have used any of our builds. Put on one zero, their energies agreed within 0.13 meV per atom in nine of ten, but about one magnetic run in fifty ended in another state."}}, "run_times": {"relaxation_and_ground_state": ["The learned potential PET-MAD, first guess at the structure, which DFT may not use (4 atoms): 10 s on 4 vCPUs (Intel Xeon).", "r²SCAN+rVV10 single point, 3 runs (4 atoms): from 4 s (256 k-points, light settings) to 11 s (256 k-points, spin-polarised, light settings) on 4 vCPUs, summing to 22 s.", "r²SCAN+rVV10 relaxation, 2 runs (4 atoms): 12 s (256 k-points, 5 steps) and 38 s (1,536 k-points, 3 steps) on 4 vCPUs (Intel Xeon).", "r²SCAN+rVV10 single point with band energies (4 atoms, 360 k-points, bands at 160 k-points): 7 s on 4 vCPUs (AMD EPYC 9R45).", "r²SCAN+rVV10 single point with density of states (4 atoms, 1,000 k-points): 18 s on 4 vCPUs (Intel Xeon Platinum 8488C).", "r²SCAN+rVV10+SOC single point with density of states (4 atoms, 1,000 k-points): 61 s on 4 vCPUs (Intel Xeon Platinum 8375C).", "Together these used 11 vCPU-minutes."]}}